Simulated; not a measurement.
{"material": "amorphous Fe₇₈B₁₃Co₉", "nominal_atomic_percent": {"B": 13.0, "Co": 9.0, "Fe": 78.0}, "how_its_cells_were_made": "The learned potential PET-OMat-S 1.0 cooled 4 melts of about 100 atoms (starting temperature 2700 to 3400 K) at 74 to 93 K/ps, with its pressure corrected to DFT's, to 45% of their starting temperature, and then to 300 K in a few ps. VASP, in r²SCAN at one k-point, with collinear spin from a ferromagnetic start, then relaxed each glass's atoms and volume at 0 K. So fast a quench leaves more disorder than a real glass has, and the composition may really crystallise or unmix.", "cell": "Number 3 of 4. One cell's values scatter about the glass's.", "atoms_in_the_cell": {"B": 13, "Co": 9, "Fe": 78}, "structure": {"method": "A learned potential's quench, relaxed in r²SCAN by VASP.", "cubic_cell_side_angstrom": 10.354, "positions_angstrom": {"B": [[5.57, 3.57, 3.25], [8.64, 8.08, 8.92], [5.4, 0.5, 1.98], [6.25, 4.3, 6.95], [8.81, 1.61, 2.16], [2.98, 9.1, 1.93], [4.97, 6.58, 2.64], [10.26, 6.78, 2.79], [5.22, 4.18, 0.64], [2.2, 7.6, 5.16], [0.53, 2.5, 5.99], [7.94, 9.16, 3.55], [0.22, 1.72, 2.36]], "Co": [[5.32, 0.58, 8.2], [1.96, 0.79, 1.83], [6.54, 5.1, 2.11], [0.26, 4.46, 7.35], [6.91, 1.06, 6.31], [9.23, 3.42, 9.09], [5.98, 9.72, 4.03], [4.86, 2.54, 9.8], [3.73, 0.2, 3.17]], "Fe": [[2.12, 5.77, 6.55], [6.89, 7.56, 2.51], [3.51, 9.46, 7.81], [4.23, 4.79, 6.3], [2.52, 2.85, 6.38], [7.89, 1.1, 4.12], [0.56, 6.42, 4.88], [4.2, 2.35, 1.75], [1.41, 4.06, 4.65], [7.84, 7.69, 7.03], [0.28, 8.09, 9.37], [8.15, 1.68, 10.35], [7.95, 4.92, 7.79], [1.68, 1.26, 4.3], [7.66, 3.53, 3.56], [9.61, 4.94, 3.57], [6.97, 6.71, 9.11], [6.61, 7.54, 4.86], [1.5, 6.12, 8.85], [3.68, 0.1, 0.19], [7.98, 5.49, 5.38], [4.25, 0.98, 5.81], [4.2, 8.12, 3.81], [9.25, 1.15, 8.13], [1.39, 5.38, 2.52], [5.36, 4.68, 8.82], [6.15, 0.42, 10.35], [1.46, 8.17, 3.23], [9.91, 2.59, 4.02], [0.15, 1.69, 0.27], [10.0, 6.75, 7.13], [9.25, 8.37, 1.88], [8.71, 3.08, 6.16], [1.54, 0.5, 6.74], [9.71, 0.83, 5.75], [4.04, 4.69, 2.31], [2.92, 9.51, 5.28], [1.11, 9.22, 1.04], [4.85, 2.75, 7.26], [5.97, 6.33, 6.9], [5.67, 9.2, 6.46], [0.77, 4.23, 10.27], [8.12, 9.47, 5.57], [9.25, 9.87, 10.15], [9.89, 10.26, 3.22], [8.71, 5.99, 1.48], [0.78, 6.74, 0.81], [7.02, 2.55, 8.22], [1.36, 10.29, 9.16], [3.18, 1.45, 8.31], [3.72, 3.08, 4.29], [4.04, 7.4, 6.09], [1.72, 8.12, 7.27], [6.22, 3.13, 5.35], [5.04, 8.79, 1.49], [5.61, 1.61, 3.74], [6.64, 2.46, 1.66], [9.36, 5.99, 9.49], [7.31, 8.44, 0.29], [3.11, 5.95, 4.17], [7.29, 4.28, 10.27], [0.43, 9.01, 5.28], [3.9, 6.61, 8.36], [5.54, 5.39, 4.38], [3.1, 7.02, 1.78], [0.93, 2.42, 8.3], [9.04, 7.6, 4.25], [1.74, 3.14, 2.25], [7.43, 10.28, 1.93], [5.26, 6.41, 0.46], [2.86, 8.09, 9.99], [2.86, 4.06, 8.41], [5.31, 8.61, 9.23], [7.45, 9.85, 8.33], [9.23, 3.62, 1.49], [2.46, 2.4, 10.35], [3.09, 5.17, 0.18], [9.8, 9.29, 7.53]]}}, "density": {"method": "The volume that VASP's r²SCAN gave after the learned potential's quench.", "known_error": "Against 31 measured amorphous metals it was 3% high on average, and its root-mean-square error in a change was 9%.", "g_per_cm3": 7.52}}